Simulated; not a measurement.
{"formula": "Ca4AuInN2", "space_group": "Amm2", "property": "orbital make-up of the electronic states", "method": {"name": "r²SCAN, with Löwdin's projections of the states", "program": "our DFT code", "known_error": "In our tests on 61 crystals, our DFT code and VASP agreed within 0.05 eV on a centre and 1 point on a share nine times in ten, but another choice of orbitals often changes a share by 10 to 60% of itself, and typically moves a centre by 0.1 eV, or by 0.3 for an early metal's d and 0.7 for a metal's p."}, "notes": ["Our DFT code projects the states on free atoms' orbitals, made orthogonal by Löwdin's method, and our own script averages over energy, so counts and shares are approximate.", "A shell's centre is the mean energy of the middle 80% of its filled states, over all its element's atoms, and its marks are the means around their 10% and 90% points. Its count includes its share of the bonds, so a formally empty shell has one too.", "What a shell has below the lowest energy that is counted, as in the 2s bands of N, O and F, is left out, so its count can be short.", "Energies are from the Fermi level, and states are counted down to −12 eV, or −17 for In 5s. A shell may have gaps between its marks, so its centre is a mean and needn't be a level. Weight in a distant band can pull a mark far out, and the centre too.", "Densities of states are of both spins, and are converged to about 5%, except beside narrow peaks and in dips. Those at the Fermi level are averaged over about 0.1 eV, so beside a steep edge they take in its tail.", "The rest of the states lies in shells that aren't named, such as most elements' outer s, or in no orbital, as between the atoms. Most metals' empty p shells aren't projected on, so their neighbours' counts and shares take in part of that weight.", "The empty d shell of Ca is projected on for the shares, and not for the counts.", "The d shell of Ca is wide enough to take in part of the neighbours' states, so its weight at the Fermi level can be too high.", "These states are calculated without spin–orbit coupling, which would split Au 5d and In 5p."], "structure": {"cell": {"a": 4.957, "b": 3.532, "c": 19.15}, "sites": [["Ca", "2a", 0, 0, 0], ["Ca", "2a", 0, 0, 0.1682], ["Ca", "2b", 0.5, 0, 0.3961], ["Ca", "2b", 0.5, 0, 0.565], ["Au", "2a", 0, 0, 0.814], ["In", "2b", 0.5, 0, 0.7492], ["N", "2a", 0, 0, 0.5855], ["N", "2b", 0.5, 0, 0.979]], "relaxed_in": "r²SCAN", "starting_structure": "a calculated one from the Open Quantum Materials Database"}, "values": {"filled_shells": {"Au 5d": {"electrons_per_atom": 9.8, "centre_eV": -4.49, "lower_mark_eV": -4.9, "upper_mark_eV": -3.7}, "In 5s": {"electrons_per_atom": 1.6, "centre_eV": -5.43, "lower_mark_eV": -7.3, "upper_mark_eV": -1.9}, "In 5p": {"electrons_per_atom": 2.6, "centre_eV": -2.04, "lower_mark_eV": -5.2, "upper_mark_eV": -0.3}, "N 2p": {"electrons_per_atom": 4.8, "centre_eV": -1.59, "lower_mark_eV": -2.4, "upper_mark_eV": -1.1}}, "states_at_the_fermi_level_per_eV_per_atom": 0.22, "mean_states_per_eV_per_atom_in_ranges_from_the_fermi_level": {"−1.5 to 0 eV": 0.61, "−0.3 to 0 eV": 0.14, "0 to 0.3 eV": 0.37, "0 to 1.5 eV": 0.27}, "shares_at_the_fermi_level_percent": {"In 5p": 43, "Ca 3d": 23, "N 2p": 9, "Au 5d": 3, "In 5s": 1, "the rest": 20}, "states_at_the_fermi_level_per_eV_per_atom_of_its_element": {"Ca 3d": 0.1, "Au 5d": 0.046, "In 5s": 0.024, "In 5p": 0.77, "N 2p": 0.083}}, "ground_state": {"method": "r²SCAN", "program": "our DFT code", "energy_above_hull_meV_per_atom": 30, "magnetic_order": "none"}, "notes_on_the_results": {"notes": ["Within 1.5 eV of the Fermi level the density of states, per eV and atom and averaged over about 0.1 eV, is highest (2.04) at −1.30 eV. It stays above half of that from −1.73 to −1.12 eV, which reaches beyond those 1.5 eV. Within 1.5 eV of the Fermi level it is lowest (0.12) at −0.15 eV."]}, "run_times": {"this_property": ["Our DFT code, r²SCAN single point with density of states, 2 runs (8 atoms, 700 k-points, 4,693-point k-mesh for the density of states): 57 to 61 s each on 16 vCPUs (AMD EPYC).", "Of these, the runs added for the analysis of the shells (methods run: r²SCAN) used 16 vCPU-minutes.", "Of these, the runs added for the analysis of the Fermi level (methods run: r²SCAN) used 15 vCPU-minutes.", "A calculation may also rest on runs that weren't added for it."]}}